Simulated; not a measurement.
{"formula": "BaCa3Zn", "space_group": "P2_1/m", "property": "electric field gradients and quadrupole couplings", "method": {"name": "r²SCAN", "program": "dft", "known_error": "In our tests on 74 crystals, none a known magnet or with a U, 83 quadrupole couplings lay typically 10% from the measured ones, but small ones can be far off, and in four salts with nearly degenerate d orbitals Fe's Mössbauer splittings were mostly 1.6 to 3 times too large."}, "notes": ["The gradients are for atoms at rest. Vzz is the tensor's principal value of largest size. A coupling is the size of eQVzz/h, for the isotope's tabulated quadrupole moment Q (Stone, IAEA, INDC(NDS)-0833, 2021). A site's number counts its element's sites in the structure's order.", "The gradients are those of the magnetic state, whose order, uneven filling of the orbitals or slight distortion can give a site a gradient or an asymmetry that the structure's symmetry forbids. Where it makes a site's atoms differ, the largest is given. An NQR line leaves out the hyperfine field of that order, which would split it."], "caution": "Some of these results are doubtful; see the notes after them.", "values": {"sites": {"Ba": {"Vzz_1e21_V_per_m2": -4.93, "asymmetry": 0.81, "isotope": "137Ba", "quadrupole_coupling_size_MHz": 28.1, "highest_NQR_line_MHz": 15.5}, "Ca1": {"Vzz_1e21_V_per_m2": -1.28, "asymmetry": 1.0, "isotope": "43Ca", "quadrupole_coupling_size_MHz": 1.27, "highest_NQR_line_MHz": 0.242}, "Ca2": {"Vzz_1e21_V_per_m2": 1.16, "asymmetry": 0.84, "isotope": "43Ca", "quadrupole_coupling_size_MHz": 1.15, "highest_NQR_line_MHz": 0.227}, "Ca3": {"Vzz_1e21_V_per_m2": 1.07, "asymmetry": 0.59, "isotope": "43Ca", "quadrupole_coupling_size_MHz": 1.05, "highest_NQR_line_MHz": 0.217}, "Zn": {"Vzz_1e21_V_per_m2": -1.05, "asymmetry": 0.23, "Vzz_axis": "along b", "isotope": "67Zn", "quadrupole_coupling_size_MHz": 3.11, "highest_NQR_line_MHz": 0.922}}}, "structure": {"cell": {"a": 9.857, "b": 4.223, "c": 10.901, "beta": 110.86}, "sites": [["Ba", "2e", 0.1675, 0.25, 0.4357], ["Ca", "2e", 0.219, 0.25, 0.8356], ["Ca", "2e", 0.5001, 0.25, 0.2534], ["Ca", "2e", 0.8386, 0.25, 0.8941], ["Zn", "2e", 0.562, 0.25, 0.9788]], "relaxed_in": "r²SCAN", "starting_structure": "a calculated one from the Alexandria database"}, "ground_state": {"method": "r²SCAN", "program": "dft", "energy_above_hull_meV_per_atom": 43, "magnetic_order": "antiferromagnetic"}, "notes_on_the_results": {"notes": ["At Zn, a coarser mesh of k-points changes the gradient by 17%.", "At Ba, Ca1, Ca2 and Ca3, a coarser mesh of k-points may change the gradient by up to a quarter, or by 0.04 × 10²¹ V/m² where it is small.", "Where the asymmetry is near 1, Vzz's sign and axis say little.", "The remaining notes are on the crystal's structure and ground state.", "Only some starts reach its moments, and DFT often gives such a metal moments that the real one lacks, so this one's may not be real."]}, "run_times": {"this_property": ["r²SCAN single point with electric field gradients, with its SCF unconverged, 2 runs (20 atoms, 240 k-points, spin-polarised): 10 to 12 min each on 16 vCPUs.", "r²SCAN single point with electric field gradients (20 atoms, 240 k-points, spin-polarised): 8.4 min on 32 vCPUs (AMD EPYC).", "r²SCAN single point with electric field gradients (20 atoms, 120 k-points, spin-polarised): 23 min on 16 vCPUs (Intel Xeon).", "Together these used 17 vCPU-hours."]}}